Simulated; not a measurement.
{"material": "ZrO2 with Ce on 25% of the cation sites, stress-free", "wanted": "its permittivity, stiffness and piezoelectric constants", "series": ["ZrO2 with n Ce on cation sites, in a cell of 32 formula units, stress-free: the number n changes", "Fluorite oxides with 8 Ce on cation sites, in a cell of 32 formula units, stress-free: the host changes", "ZrO2 with 8 X on cation sites, in a cell of 32 formula units, stress-free: the element X changes"], "method": "Plane-wave PAW DFT in our DFT code, at 0 K, in a neutral periodic cell of 32 formula units, Zr24Ce8O64, with a smooth cutoff centred at 570 eV (510 in HSE06). Structures were searched with the learned potential PET-MAD, and relaxed on the forces of r²SCAN+rVV10. The cations are in one fixed quasi-random arrangement. The search for the tetragonal phase leans against forms in which Hf and Zr lose their eighth bond, so such a form can lie lower. The cell's edges are relaxed and its angles held, but for the monoclinic one. Values in r²SCAN, PBEsol, LDA and HSE06 are each relaxed again in that functional, on its own lattice. Gaps are between the last filled and the first empty level on four k-points that include Γ, after a search for lower electronic states. Optical permittivities and Born charges are by perturbation theory, on k-points that our DFT code refines. The ions' harmonic response, the stiffness and the Berry phases are by finite differences on the k-point (¼, ¼, ¼), and in HSE06 on those four points.", "definitions": "Permittivities are relative and at fixed strain, stiffnesses are at fixed field, and piezoelectric constants are the proper ones. All are those of one domain, with no part from moving walls, hopping defects or a change of phase. Axes 1, 2 and 3 are x, y and z, which lie along or near each cell's a, b and c. In the polar phase a is the long axis, and c points along the polarisation as counted from the fluorite structure. The tetragonal phase has a cell like the fluorite's, and its fourfold axis is that of its largest shift, which is usually a. d33f is along c, with the plane across it clamped. A mean is a third of the trace. The effective polar frequency is that at which one vibration with all the Born charges' strength would give the ions' part of the permittivity. The shifts are means along axis 3, for a field or a strain along it, and linearity is tested only there. Coordinations are Hoppe's effective ones.", "known_errors": ["Mean errors of r²SCAN+rVV10 against measurements at room temperature, with marks that were set beforehand: monoclinic and polar fluorites' static permittivity, 17% on 4 values (mark 25%); bulk yttria-stabilised zirconia's static permittivity, 21% on 4 values (mark 20%) and 44% on 1 change with doping, which misses; doped tetragonal and cubic films' static permittivity, 41% on 6 values (mark 25%), which misses; yttria-stabilised zirconia's optical permittivity, 9% on 1 value (mark 10%).", "For HfO2 and its alloys alone, the sizes were off by these amounts: static permittivity −31 to +145% (8 values).", "For ZrO2 and its alloys alone, the sizes were off by these amounts: static permittivity −11 to +27% (6 values); optical permittivity +9% (1 value).", "Laboratories differ by up to about half on these permittivities. Stiffnesses, piezoelectric constants, strained films and uncompensated vacancies weren't checked against measurements.", "Against denser k-meshes, in one or two doped cells, the semilocal permittivities, stiffnesses and e33 moved by 0.2% at most, and the shears' e by under 2%, but the one k-point splits tetragonal HfO2's two equal principal values by up to 6%.", "In 16 polar cells VASP, along our DFT code's patterns of shifts, differed on average by 2.9% in the ions' part of ε33, 3.7% in e33 and 0.6% in C33.", "In 3 doped hafnias, the standard deviation between two or three quasi-random arrangements was 0 to 2% in the monoclinic phase's mean static permittivity, 1 to 5% in the polar one's, 18 to 39% in the tetragonal one's and 7 to 43% in e33.", "In 5 doped zirconias, the standard deviation between two or three quasi-random arrangements was 0 to 1% in the monoclinic phase's mean static permittivity, 1 to 10% in the polar one's, 2 to 7% in the tetragonal one's and 3 to 32% in e33."], "doubts": ["Some of these results are doubtful; see the notes after them."], "phases": {"polar orthorhombic (Pca2₁)": {"mean_static_permittivity": {"r²SCAN+rVV10": 35.9, "r²SCAN": 35.1, "PBEsol": 41.4, "HSE06": 33.3}, "static_permittivity_11_22_33": {"r²SCAN+rVV10": [25.3, 31.9, 50.5], "r²SCAN": [25.7, 33.1, 46.4], "PBEsol": [27.3, 34.8, 62.2], "HSE06": [24.3, 31.7, 43.8]}, "mean_optical_permittivity": {"r²SCAN+rVV10": 5.53, "r²SCAN": 5.51, "PBEsol": 6.11, "HSE06": 4.91}, "e33_C_per_m2": {"r²SCAN+rVV10": -0.94, "r²SCAN": -0.75, "PBEsol": 0.3, "HSE06": -0.56}, "e31_C_per_m2": {"r²SCAN+rVV10": 0.32, "r²SCAN": -0.49, "PBEsol": 2.11, "HSE06": -0.63}, "e32_C_per_m2": {"r²SCAN+rVV10": -0.92, "r²SCAN": -1.05, "PBEsol": 0.23, "HSE06": -1.04}, "e15_C_per_m2": {"r²SCAN+rVV10": 0.04, "r²SCAN": -0.05, "PBEsol": 0.22, "HSE06": -0.11}, "e24_C_per_m2": {"r²SCAN+rVV10": 0.86, "r²SCAN": 0.83, "PBEsol": 1.01, "HSE06": 0.74}, "d33_pm_per_V": {"r²SCAN+rVV10": -2.6, "r²SCAN": -1.1, "PBEsol": -1.6, "HSE06": -0.4}, "d31_pm_per_V": {"r²SCAN+rVV10": 3.4, "r²SCAN": -0.1, "PBEsol": 10.1, "HSE06": -1.1}, "d32_pm_per_V": {"r²SCAN+rVV10": -2.5, "r²SCAN": -2.3, "PBEsol": -1.7, "HSE06": -2.1}, "d15_pm_per_V": {"r²SCAN+rVV10": 0.8, "r²SCAN": -0.7, "PBEsol": 4.9, "HSE06": -1.9}, "d24_pm_per_V": {"r²SCAN+rVV10": 12.7, "r²SCAN": 12.2, "PBEsol": 17.0, "HSE06": 10.3}, "d33f_pm_per_V": {"r²SCAN+rVV10": -2.52, "r²SCAN": -2.02, "PBEsol": 0.74, "HSE06": -1.43}, "C11_C22_C33_GPa": {"r²SCAN+rVV10": [312, 387, 389], "r²SCAN": [296, 380, 382], "PBEsol": [282, 377, 383], "HSE06": [290, 399, 401]}, "C23_C13_C12_GPa": {"r²SCAN+rVV10": [148, 122, 135], "r²SCAN": [143, 111, 126], "PBEsol": [144, 113, 120], "HSE06": [146, 104, 123]}, "C44_C55_C66_GPa": {"r²SCAN+rVV10": [70, 62, 89], "r²SCAN": [69, 58, 86], "PBEsol": [62, 54, 81], "HSE06": [72, 57, 87]}, "Hill_bulk_and_shear_moduli_GPa": {"r²SCAN+rVV10": [209, 87], "r²SCAN": [200, 85], "PBEsol": [196, 80], "HSE06": [200, 87]}, "gap_eV": {"r²SCAN+rVV10": 2.25, "r²SCAN": 2.21, "PBEsol": 1.98, "HSE06": 3.9}, "lattice_constants_A": {"r²SCAN+rVV10": [5.328, 5.173, 5.196], "r²SCAN": [5.348, 5.184, 5.207], "PBEsol": [5.303, 5.161, 5.184], "HSE06": [5.331, 5.161, 5.184]}, "no_value": {"LDA": "It relaxed to a structure nearer to the tetragonal phase. It ended 0.13 Å rms from the pure tetragonal phase, with 0 atoms over 0.7 Å from its sites, and 9% of the way to the polar phase."}, "what_explains_them_in_r²SCAN+rVV10": {"volume_per_cation_site_A3": 35.81, "density_g_per_cm3": 6.281, "by_element": {"Ce": {"coordination": 6.9, "bond_A": 2.284, "bader_charge_e": 2.41, "mean_born_charge_e": 5.56, "shift_against_O_pm_per_MV_per_cm": 2.64, "shift_against_O_pm_per_percent_of_strain": -0.97}, "Zr": {"coordination": 6.6, "bond_A": 2.152, "bader_charge_e": 2.69, "mean_born_charge_e": 5.5, "shift_against_O_pm_per_MV_per_cm": 2.36, "shift_against_O_pm_per_percent_of_strain": -0.75}, "O": {"coordination": 3.3, "bond_A": 2.177, "bader_charge_e": -1.31, "mean_born_charge_e": -2.76}}, "largest_shear_stress_that_the_held_shape_leaves_GPa": 0.7, "anions'_mean_polar_shift_A": 0.208, "effective_polar_frequency_per_cm": 246, "ions'_part_of_the_permittivity_33": {"linear": 45.0, "between fields of ±1 MV/cm": 50.3}, "with_the_ions_clamped": {"e33_C_per_m2": 0.56, "C33_GPa": 412}, "ions'_part_of_e33_C_per_m2": {"linear": -1.5, "between strains of ±0.5%": -1.54}}}, "tetragonal (P4₂/nmc)": {"mean_static_permittivity": {"r²SCAN+rVV10": 44.3, "r²SCAN": 51.1, "PBEsol": 45.6, "LDA": 37.3, "HSE06": 49.9}, "static_permittivity's_principal_values": {"r²SCAN+rVV10": [23.6, 51.0, 58.3], "r²SCAN": [23.7, 59.2, 70.4], "PBEsol": [25.9, 51.8, 59.2], "LDA": [26.1, 41.2, 44.7], "HSE06": [22.9, 58.2, 68.5]}, "mean_optical_permittivity": {"r²SCAN+rVV10": 5.6, "r²SCAN": 5.57, "PBEsol": 6.2, "LDA": 6.21, "HSE06": 4.97}, "Hill_bulk_and_shear_moduli_GPa": {"r²SCAN+rVV10": [177, 69]}, "gap_eV": {"r²SCAN+rVV10": 2.47, "r²SCAN": 2.4, "PBEsol": 2.2, "LDA": 2.25, "HSE06": 4.04}, "lattice_constants_A": {"r²SCAN+rVV10": [5.263, 5.17, 5.176], "r²SCAN": [5.294, 5.182, 5.189], "PBEsol": [5.232, 5.155, 5.161], "LDA": [5.168, 5.117, 5.121], "HSE06": [5.272, 5.159, 5.166]}, "share_of_Hf_and_Zr_with_eight_bonds_of_those_that_vacancies_allow": {"r²SCAN+rVV10": 1.0, "r²SCAN": 0.96, "PBEsol": 1.0, "LDA": 1.0, "HSE06": 1.0}, "what_explains_them_in_r²SCAN+rVV10": {"volume_per_cation_site_A3": 35.22, "density_g_per_cm3": 6.387, "by_element": {"Ce": {"coordination": 7.7, "bond_A": 2.306, "bader_charge_e": 2.41, "mean_born_charge_e": 5.48, "shift_against_O_pm_per_MV_per_cm": 1.22}, "Zr": {"coordination": 6.7, "bond_A": 2.164, "bader_charge_e": 2.69, "mean_born_charge_e": 5.57, "shift_against_O_pm_per_MV_per_cm": 2.06}, "O": {"coordination": 3.4, "bond_A": 2.196, "bader_charge_e": -1.31, "mean_born_charge_e": -2.77}}, "anions'_mean_tetragonal_shift_along_a_b_c_A": [0.22, 0.03, 0.05], "effective_polar_frequency_per_cm": 218, "ions'_part_of_the_permittivity_33": {"linear": 45.4, "between fields of ±1 MV/cm": 45.5}}}, "monoclinic (P2₁/c)": {"not_found": "It distorted past our own limits for counting it as that phase. It ended 0.29 Å rms from the pure monoclinic phase, with 4 atoms over 0.7 Å from its sites, and 49% of the way to the tetragonal phase."}}, "changes": {"from": "ZrO2, stress-free", "the polar phase's mean static permittivity": {"r²SCAN+rVV10": 10.9, "r²SCAN": 9.3, "PBEsol": 15.0, "HSE06": 8.5, "methods_agree_on_the_sign": "yes"}, "the polar phase's e33, in C/m²": {"r²SCAN+rVV10": 0.72, "r²SCAN": 0.73, "PBEsol": 1.86, "HSE06": 0.85, "methods_agree_on_the_sign": "yes"}, "the polar phase's d33 with its plane clamped, in pm/V": {"r²SCAN+rVV10": 1.91, "r²SCAN": 1.88, "PBEsol": 5.03, "HSE06": 2.13, "methods_agree_on_the_sign": "yes"}, "the tetragonal phase's mean static permittivity": {"r²SCAN+rVV10": -4.4, "r²SCAN": -5.7, "PBEsol": -5.9, "LDA": -2.9, "HSE06": -2.4, "methods_agree_on_the_sign": "yes"}}, "r²SCAN+rVV10_structure_of_the_polar_phase": {"cell_A": [[10.657, 0.0, 0.0], [0.0, 10.347, 0.0], [0.0, 0.0, 10.392]], "fractional_positions": {"Ce": "0.9855 0.9974 0.9966; 0.7606 0.5006 0.7433; 0.5117 0.7556 0.7511; 0.4967 0.4956 0.4894; 0.5074 0.2453 0.2412; 0.2563 0.5009 0.7420; 0.2517 0.5036 0.2392; 0.2450 0.2496 0.9913", "Zr": "0.9847 0.9933 0.5039; 0.0139 0.7556 0.7528; 0.0142 0.7566 0.2556; 0.9840 0.4886 0.0052; 0.9911 0.4911 0.4972; 0.0090 0.2584 0.7453; 0.0123 0.2543 0.2537; 0.7606 0.9930 0.7506; 0.7680 0.9890 0.2543; 0.7381 0.7587 0.0109; 0.7415 0.7592 0.5012; 0.7676 0.4886 0.2510; 0.7357 0.2583 0.9945; 0.7375 0.2500 0.4973; 0.4853 0.9885 0.0028; 0.4868 0.9929 0.5043; 0.5171 0.7619 0.2525; 0.4953 0.4976 0.0008; 0.5112 0.2562 0.7501; 0.2620 0.9931 0.7506; 0.2635 0.9877 0.2596; 0.2359 0.7605 0.0053; 0.2334 0.7648 0.5069; 0.2367 0.2533 0.4977", "O": "0.8587 0.8560 0.8730; 0.8891 0.8590 0.6262; 0.8654 0.8555 0.3762; 0.8837 0.8514 0.1310; 0.9336 0.6000 0.8390; 0.8475 0.6065 0.5722; 0.9300 0.5906 0.3256; 0.8258 0.5945 0.0825; 0.8668 0.3546 0.8765; 0.8887 0.3582 0.6175; 0.8640 0.3554 0.3741; 0.8860 0.3565 0.1263; 0.9165 0.0988 0.8168; 0.8172 0.0898 0.5738; 0.9293 0.0915 0.3300; 0.8174 0.0997 0.0864; 0.6178 0.9007 0.8817; 0.6393 0.8900 0.6227; 0.6144 0.8852 0.3799; 0.6374 0.8932 0.1310; 0.6750 0.6523 0.8561; 0.6114 0.6379 0.6029; 0.6749 0.6447 0.3429; 0.5774 0.6560 0.0908; 0.6096 0.3849 0.8742; 0.6381 0.3734 0.6214; 0.6258 0.3832 0.3674; 0.6432 0.3926 0.1171; 0.6757 0.1559 0.8208; 0.5676 0.1493 0.5796; 0.6785 0.1410 0.3346; 0.5766 0.1519 0.0618; 0.3580 0.8686 0.8834; 0.3823 0.8735 0.6271; 0.3609 0.8537 0.3790; 0.3900 0.8582 0.1296; 0.4316 0.5918 0.8368; 0.3490 0.6245 0.5862; 0.4242 0.6045 0.3200; 0.3306 0.6037 0.0654; 0.3714 0.3593 0.8685; 0.3835 0.3564 0.6210; 0.3604 0.3571 0.3734; 0.3902 0.3720 0.1168; 0.4154 0.1030 0.8415; 0.3179 0.0992 0.5865; 0.4230 0.0840 0.3429; 0.3384 0.0967 0.1042; 0.1146 0.8860 0.8726; 0.1341 0.8900 0.6278; 0.1117 0.8930 0.3799; 0.1419 0.8821 0.1342; 0.1752 0.6615 0.8435; 0.0919 0.6392 0.6005; 0.1653 0.6572 0.3540; 0.0823 0.6434 0.0976; 0.1060 0.3871 0.8700; 0.1318 0.3809 0.6157; 0.1078 0.3825 0.3737; 0.1249 0.3868 0.1197; 0.1594 0.1421 0.8263; 0.0674 0.1513 0.5768; 0.1800 0.1511 0.3319; 0.0790 0.1494 0.0943"}}, "notes_on_the_results": {"doubts": ["In every method the polar cell lies 29 to 35% of the way from the pure phase to the tetragonal phase, so its piezoelectric constants can be far from an undistorted one's.", "The methods disagree widely on the polar phase's e33, in C/m²: from -0.94 to 0.3."]}, "run_times": ["one phase's search with PET-MAD, and its r²SCAN+rVV10 relaxations in our DFT code, 6 runs (96 atoms): 258 to 358 s each on 8 vCPUs (AMD EPYC).", "r²SCAN+rVV10 relaxations and responses to fields and strains, for 2 phases, in our DFT code (96 atoms): 2,702 s on 16 vCPUs (AMD EPYC).", "the phases relaxed again in r²SCAN, in our DFT code, with steps from PET-MAD (96 atoms): 180 s on 8 vCPUs (AMD EPYC).", "r²SCAN relaxations and responses to fields and strains, for 2 phases, in our DFT code (96 atoms): 1,538 s on 16 vCPUs (AMD EPYC).", "the phases relaxed again in PBEsol, in our DFT code, with steps from PET-MAD (96 atoms): 122 s on 8 vCPUs (AMD EPYC).", "PBEsol relaxations and responses to fields and strains, for 2 phases, in our DFT code (96 atoms): 1,171 s on 16 vCPUs (AMD EPYC).", "the phases relaxed again in LDA, in our DFT code, with steps from PET-MAD (96 atoms): 194 s on 8 vCPUs (AMD EPYC).", "LDA relaxations and responses to fields and strains, for 1 phase, in our DFT code (96 atoms): 356 s on 16 vCPUs (AMD EPYC).", "HSE06 relaxations and responses to fields and strains, for 2 phases, in our DFT code (96 atoms): 391 s on one H200."]}